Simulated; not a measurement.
{"film": "amorphous Y₂Si₂O₇", "guest": "Ni", "method": "Plane-wave PAW DFT in our DFT code, at Γ, in fixed periodic cells with one added atom of the guest. Many starts were proposed by a learned potential, and r²SCAN found every structure here, with a cutoff of 330 eV, coarse grids and a held total spin. Energies are single points at those structures, with a free spin and the program's search for lower electronic states, in r²SCAN, r²SCAN+rVV10 and PBEsol at 570 eV, and in HSE06 and DD-PBE0 at 510 eV. (The cutoffs are smooth, and the program's warnings quote their upper ends, 10% higher.) Another method may prefer another site, spin or path than r²SCAN's. DD-PBE0 is PBE0 with 1/ε∞ of exact exchange, here 0.32. A full shell with a wide gap was tested for a magnetic state only in r²SCAN. There is no spin–orbit coupling, and no thermal or zero-point term. A cell's highest filled and lowest empty Kohn–Sham levels are given where they lie at the guest, shifted for its images, which can put them outside the gap.", "cells": "The film is modelled by 5 periodic cells, with no surface, which were chosen from 8 for a low energy and a wide gap. They were quenched from the melt, with springs to keep hot anions from pairing: 5 by the learned potential NEP89, under 1 GPa, at a median of about 9 K/ps. The learned potential PET-MAD-S 1.6 then annealed each briefly and kept whichever of 210 or more local disturbances lowered it, and r²SCAN+rVV10 relaxed it to zero stress. This record uses 2 of them.", "check_against_measurements": "We found no measured energy of solution or charge level to check these against. Ten ions' bonds in silica, two silicate glasses and As₂Se₃ were a mean of 3.7% from those in X-ray absorption, and mostly too long, which missed our mark of 3%. The measured ions have compensating charges nearby, which these lack, and six are in a glass of another composition.", "known_errors": "Cells scatter by a median 0.14 eV, and in 10 trials another seed's first search moved the stablest energy by a mean of 0.15 eV (each about 6% of a typical one), and at worst by 0.65 eV. In cells four times as large, 9 energies at charge +1 moved by a mean of 0.02 eV (about 1%), 16 at +2 by 0.10 eV (2%), and 10 at higher charges by 0.25 eV (5%), and at worst by 0.53 eV. About a tenth of charged sites have a potential that is centred away from the guest, and can be further off. VASP's r²SCAN, at the same structures, differed from 21 energies of solution by a mean of 0.04 eV (1.5%). A search twice as hard found a site over 0.1 eV lower for 16 of 81 charges, and ended that much higher for 3. Real films have rarer and deeper sites, and other defects, than a few small cells do, and their density may differ.", "film_alone": {"atoms_in_a_cell": {"O": 70, "Si": 20, "Y": 20}, "density_g_per_cm3": 4.04, "r²SCAN_permittivity_at_Γ_as_a_median_of_three_cells": {"static": 10.99, "optical": 3.09}, "gap_at_Γ_eV": {"r²SCAN": 4.9, "r²SCAN+rVV10": 4.79, "PBEsol": 4.26, "HSE06": 6.02, "DD-PBE0": 7.46}}, "definitions": "An energy of solution is that of moving one atom from its own crystal (ferromagnetic fcc Ni, relaxed in each semilocal method on a dense mesh), or from the vacuum, to the lowest site found in a cell. Any electrons go to or from the middle of that method's gap. A real contact sets another Fermi level, and each eV higher adds the charge × 1 eV, so a negative energy needn't mean that the metal dissolves. A charge is the whole cell's, and needn't be the guest's oxidation state. Its images are corrected by Kumagai and Oba's scheme. Charges from −1 to +3 were tried. A learned potential relaxed over 100 starts in a cell, in its voids and its bonds, and at each charge r²SCAN relaxed the lowest few and some others. In cell 1 r²SCAN also started from low sites found there for Ru, W and Ag. In cell 2 r²SCAN also started from low sites found there for Al and Co. The guest replaces no atom, so a slow reaction with the film could end lower. A charge has values only if r²SCAN leaves no loose electron, hole or spin in the film in at least half of the cells, though the film's own bonds may take up or give a pair of electrons. A level under 0 or over the gap lies in a band. Two of the film's atoms count as bonded up to 0.33 Å over their covalent radii's sum, unless both are Si, Ge, B or P and they share two or more N, O or C neighbours. A bond is listed as broken or made only if their distance also changes by over 0.5 Å, and a metal's contacts with metals, Si or Ge aren't listed.", "stablest_charge_at_mid-gap": {"r²SCAN": "+2", "r²SCAN+rVV10": "+2", "PBEsol": "+2", "HSE06": "+2", "DD-PBE0": "+2"}, "its_mean_energy_of_solution_eV": {"from_its_crystal": {"r²SCAN": 0.0, "r²SCAN+rVV10": -0.17, "PBEsol": 1.15}, "from_the_free_atom": {"r²SCAN": -4.59, "r²SCAN+rVV10": -5.01, "PBEsol": -4.31, "HSE06": -4.55, "DD-PBE0": -4.85}}, "references'_moments_μB": {"the_free_atom": 2.0, "an_atom_of_its_crystal": {"r²SCAN": 0.7, "r²SCAN+rVV10": 0.7, "PBEsol": 0.6}}, "mean_charge_levels_over_the_valence_edge_eV": {"r²SCAN": {"+3/+2": 0.35, "+2/+1": 3.13, "+1/−1": 3.61}, "r²SCAN+rVV10": {"+3/+2": 0.35, "+2/+1": 3.13, "+1/−1": 3.6}, "PBEsol": {"+3/+2": 0.63, "+2/+1": 2.2, "+1/0": 2.86, "0/−1": 3.24}, "HSE06": {"+3/+2": 0.65, "+2/+1": 4.03, "+1/−1": 4.51}, "DD-PBE0": {"+3/+2": 1.21, "+2/+1": 5.07, "+1/−1": 5.38}}, "methods_agree_on": {"the_stablest_charge": true, "the_sign_from_its_crystal": false, "the_sign_from_the_free_atom": true}, "by_charge": {"−1": {"mean_from_its_crystal_eV": {"r²SCAN": 3.0, "r²SCAN+rVV10": 2.96, "PBEsol": 3.06}, "mean_from_the_free_atom_eV": {"r²SCAN": -1.59, "r²SCAN+rVV10": -1.88, "PBEsol": -2.4, "HSE06": -0.53, "DD-PBE0": -0.21}, "r²SCAN_lowest_sites": {"cell 1": {"from_its_crystal_eV": 3.29, "charge_correction_in_that_eV": 0.16, "film's_bonds_changed": {"broken": {"Si–O": 1}}, "neighbours_Å": "O 1.90, O 1.90, Si 2.17", "guest's_Bader_charge_e": 0.1, "cell's_moment_μB": 1.0, "guest's_Hirshfeld_moment_μB": 0.71, "highest_filled_level": {"over_the_film's_valence_edge_eV": 3.34, "share_on_the_guest": 0.43}, "lowest_empty_level": {"over_the_film's_valence_edge_eV": 4.91, "share_on_the_guest": 0.52}, "atoms_within_3.6_Å_of_the_guest_xyz": "O 1.14 -0.92 -1.21; O -1.74 0.67 0.40; Si 0.88 1.47 1.32; Y -1.23 2.28 -0.96; O -0.06 -1.53 2.42; Y -1.72 -0.12 2.38; Si 0.65 -2.42 -1.64; O 0.36 2.97 0.74; Y 3.09 0.22 -0.26; O 0.34 1.33 2.88; O -1.04 -2.43 -1.85; O 2.19 1.44 -1.91; O 2.48 1.57 1.43; O -2.10 1.03 -2.65"}, "cell 2": {"from_its_crystal_eV": 2.71, "charge_correction_in_that_eV": 0.16, "film's_bonds_changed": {"broken": {"Y–O": 18, "Si–O": 3}, "made": {"Y–O": 18, "Si–O": 2}}, "neighbours_Å": "O 2.03, Si 2.20, O 2.21, O 2.42", "guest's_Bader_charge_e": 0.26, "cell's_moment_μB": 1.0, "guest's_Hirshfeld_moment_μB": 0.89, "highest_filled_level": {"over_the_film's_valence_edge_eV": 2.95, "share_on_the_guest": 0.88}, "lowest_empty_level": {"over_the_film's_valence_edge_eV": 4.98, "share_on_the_guest": 0.61}, "atoms_within_3.6_Å_of_the_guest_xyz": "O 2.00 0.27 0.23; Si -1.96 -0.94 -0.37; O -0.01 1.72 -1.39; O 0.35 -1.89 1.46; O 0.36 -1.09 -2.58; Y 1.47 2.41 0.04; O -0.39 2.69 1.19; Y 2.50 -0.89 -1.59; O -1.91 -2.46 0.42; Si -1.13 -2.49 1.84; O -2.43 -1.19 -1.94; Si 1.87 -2.49 1.43; Y -1.86 2.84 -0.51; O -3.41 -0.33 0.23; O 1.35 1.64 2.78; Y 0.14 0.89 -3.44; Si -0.19 2.29 2.72"}}}, "0": {"mean_from_its_crystal_eV": {"r²SCAN": 1.98, "r²SCAN+rVV10": 1.9, "PBEsol": 1.95}, "mean_from_the_free_atom_eV": {"r²SCAN": -2.62, "r²SCAN+rVV10": -2.95, "PBEsol": -3.51, "HSE06": -1.63, "DD-PBE0": -1.36}, "r²SCAN_lowest_sites": {"cell 1": {"from_its_crystal_eV": 1.99, "film's_bonds_changed": {"broken": {"Si–O": 1}}, "neighbours_Å": "O 1.78, O 1.83, Si 2.17", "guest's_Bader_charge_e": 0.01, "cell's_moment_μB": 0, "highest_filled_level": {"over_the_film's_valence_edge_eV": 1.89, "share_on_the_guest": 0.8}, "lowest_empty_level": {"over_the_film's_valence_edge_eV": 4.29, "share_on_the_guest": 0.41}, "atoms_within_3.6_Å_of_the_guest_xyz": "O -1.43 0.85 0.65; O 1.22 -0.90 -1.03; Si 0.88 1.48 1.33; Y -1.19 2.37 -0.97; O 0.04 -1.52 2.47; Si 0.75 -2.39 -1.54; Y -1.65 -0.15 2.57; O 0.44 2.97 0.73; O 2.47 1.41 1.28; O -0.94 -2.40 -1.78; O 0.40 1.31 2.87; O 2.22 1.43 -1.86; Y 3.31 0.11 -0.37; O -2.04 1.07 -2.61"}, "cell 2": {"from_its_crystal_eV": 1.96, "film's_bonds_changed": {"broken": {"Y–O": 17, "Si–O": 3}, "made": {"Y–O": 19, "Si–O": 2}}, "neighbours_Å": "O 1.97, O 2.03, O 2.04, Si 2.17", "guest's_Bader_charge_e": 0.27, "cell's_moment_μB": 0, "highest_filled_level": {"over_the_film's_valence_edge_eV": 1.95, "share_on_the_guest": 0.88}, "lowest_empty_level": {"over_the_film's_valence_edge_eV": 3.98, "share_on_the_guest": 0.5}, "atoms_within_3.6_Å_of_the_guest_xyz": "O -0.24 1.55 -1.20; O 0.22 -1.54 1.30; O 1.98 0.45 0.24; Si -1.99 -0.76 -0.43; O 0.32 -0.96 -2.37; Y 1.31 2.54 0.05; O -2.04 -2.20 0.44; Y 2.52 -0.66 -1.60; Si -1.24 -2.21 1.85; Si 1.76 -2.21 1.40; O -0.55 2.89 1.19; O -3.26 0.14 0.16; O -2.46 -0.99 -1.97; O 2.55 -2.25 0.00; O 1.23 1.87 2.75"}}}, "+1": {"mean_from_its_crystal_eV": {"r²SCAN": 0.68, "r²SCAN+rVV10": 0.56, "PBEsol": 1.22}, "mean_from_the_free_atom_eV": {"r²SCAN": -3.91, "r²SCAN+rVV10": -4.28, "PBEsol": -4.24, "HSE06": -3.52, "DD-PBE0": -3.51}, "r²SCAN_lowest_sites": {"cell 1": {"from_its_crystal_eV": 0.61, "charge_correction_in_that_eV": 0.05, "film's_bonds_changed": {"broken": {"Y–O": 8, "Si–O": 1}, "made": {"Y–O": 6, "Si–O": 1}}, "neighbours_Å": "O 1.88, O 1.90, O 2.01", "guest's_Bader_charge_e": 0.67, "cell's_moment_μB": 1.0, "guest's_Hirshfeld_moment_μB": 0.93, "highest_filled_level": {"over_the_film's_valence_edge_eV": 2.51, "share_on_the_guest": 0.82}, "lowest_empty_level": {"over_the_film's_valence_edge_eV": 4.24, "share_on_the_guest": 0.7}, "atoms_within_3.6_Å_of_the_guest_xyz": "O -1.08 -0.58 1.42; O 1.47 0.86 -0.83; O 0.78 -1.55 -1.01; Y 2.68 -0.85 0.13; O -0.61 0.96 -2.77; O 2.34 0.64 1.81; Y 0.47 0.22 2.98; Y -1.85 -2.48 0.41; O -0.38 3.12 -0.25; Y 1.70 -0.02 -2.86; Si 0.19 -2.58 -2.12; Y -2.83 0.83 1.76; O -1.07 1.80 2.79; Y 1.72 2.95 -1.09"}, "cell 2": {"from_its_crystal_eV": 0.76, "charge_correction_in_that_eV": -0.06, "film's_bonds_changed": {"broken": {"Y–O": 29, "Si–O": 1}, "made": {"Y–O": 24, "Si–O": 2}}, "neighbours_Å": "O 2.03, O 2.07, O 2.08, O 2.28", "guest's_Bader_charge_e": 0.79, "cell's_moment_μB": 1.0, "guest's_Hirshfeld_moment_μB": 0.99, "highest_filled_level": {"over_the_film's_valence_edge_eV": 3.23, "share_on_the_guest": 0.85}, "atoms_within_3.6_Å_of_the_guest_xyz": "O 1.71 -0.54 -0.96; O -0.02 2.06 -0.22; O -1.47 0.17 1.46; O -1.08 -1.82 -0.86; O 1.02 -1.63 2.08; Si 0.49 2.56 1.21; O 0.49 1.49 2.49; O -1.92 1.08 -1.97; Y -2.97 0.60 -0.09; Y -0.98 -0.82 -2.81; Si 3.16 -0.03 -0.38; Si -1.07 0.64 2.97; O 3.17 0.04 1.23; O 1.46 1.58 -2.87"}}}, "+2": {"mean_from_its_crystal_eV": {"r²SCAN": 0.0, "r²SCAN+rVV10": -0.17, "PBEsol": 1.15}, "mean_from_the_free_atom_eV": {"r²SCAN": -4.59, "r²SCAN+rVV10": -5.01, "PBEsol": -4.31, "HSE06": -4.55, "DD-PBE0": -4.85}, "r²SCAN_lowest_sites": {"cell 1": {"from_its_crystal_eV": 0.21, "charge_correction_in_that_eV": 0.53, "film's_bonds_changed": {"broken": {"Y–O": 11, "Si–O": 1}, "made": {"Y–O": 7, "Si–O": 1}}, "neighbours_Å": "O 1.92, O 2.05, O 2.10, O 2.12, O 2.13", "guest's_Bader_charge_e": 1.26, "cell's_moment_μB": 2.0, "guest's_Hirshfeld_moment_μB": 1.67, "highest_filled_level": {"over_the_film's_valence_edge_eV": 0.31, "share_on_the_guest": 0.69}, "lowest_empty_level": {"over_the_film's_valence_edge_eV": 3.01, "share_on_the_guest": 0.78}, "atoms_within_3.6_Å_of_the_guest_xyz": "O 1.87 0.31 -0.36; O -0.65 -0.79 1.78; O -0.14 2.08 0.22; O -0.38 0.48 -2.03; O 0.70 -2.00 -0.25; Si -1.65 2.60 0.01; O -2.79 1.55 0.50; Y 2.01 2.46 -0.59; Y 2.16 -0.56 -2.37; Y -1.34 -2.82 1.00; Y 2.90 -1.41 0.73; O 2.48 0.17 2.30; Si 0.40 -3.05 -1.47; Si -1.12 1.75 -2.71; Y -2.59 0.39 2.36"}, "cell 2": {"from_its_crystal_eV": -0.21, "charge_correction_in_that_eV": 0.17, "film's_bonds_changed": {"broken": {"Y–O": 29, "Si–O": 1}, "made": {"Y–O": 26, "Si–O": 2}}, "neighbours_Å": "O 1.99, O 2.03, O 2.08, O 2.08, O 2.09", "guest's_Bader_charge_e": 1.34, "cell's_moment_μB": 2.0, "guest's_Hirshfeld_moment_μB": 1.72, "highest_filled_level": {"over_the_film's_valence_edge_eV": 0.35, "share_on_the_guest": 0.67}, "lowest_empty_level": {"over_the_film's_valence_edge_eV": 2.9, "share_on_the_guest": 0.86}, "atoms_within_3.6_Å_of_the_guest_xyz": "O -0.35 1.90 -0.50; O 0.84 -1.06 1.52; O 1.60 -0.17 -1.32; O -1.66 0.38 1.18; O -1.26 -1.09 -1.27; O 0.32 1.89 2.07; Si 0.27 2.82 0.66; Si -1.26 1.05 2.61; Y -2.92 1.08 -0.53; Si 3.07 0.41 -0.83; O 3.09 0.48 0.78; Si 0.94 -0.80 3.11; Si -2.46 -2.16 -0.96; Y 2.89 -1.75 1.04; O -2.02 1.52 -2.48; Y -1.11 -0.32 -3.37"}}}, "+3": {"mean_from_its_crystal_eV": {"r²SCAN": 2.1, "r²SCAN+rVV10": 1.87, "PBEsol": 2.65}, "mean_from_the_free_atom_eV": {"r²SCAN": -2.5, "r²SCAN+rVV10": -2.97, "PBEsol": -2.81, "HSE06": -2.19, "DD-PBE0": -2.33}, "r²SCAN_lowest_sites": {"cell 1": {"from_its_crystal_eV": 2.33, "charge_correction_in_that_eV": 1.17, "film's_bonds_changed": {"broken": {"Y–O": 10, "Si–O": 1}, "made": {"Y–O": 6, "Si–O": 1}}, "neighbours_Å": "O 1.82, O 1.90, O 1.93, O 1.93, O 2.20", "guest's_Bader_charge_e": 1.43, "cell's_moment_μB": 1.0, "guest's_Hirshfeld_moment_μB": 0.91, "lowest_empty_level": {"over_the_film's_valence_edge_eV": 0.59, "share_on_the_guest": 0.47}, "atoms_within_3.6_Å_of_the_guest_xyz": "O 1.72 0.42 -0.45; O -0.80 -0.68 1.58; O 0.60 -1.81 -0.28; O -0.29 1.89 0.24; O -0.43 0.53 -2.10; Si -1.76 2.58 0.00; Y 2.86 -1.33 0.69; O 2.35 0.30 2.20; Y 2.08 -0.45 -2.49; Si 0.32 -2.91 -1.51; Y 1.88 2.62 -0.68; Y -1.58 -2.83 0.92; O -2.95 1.59 0.45; Si -1.18 1.81 -2.74; O 0.47 -2.08 -2.88"}, "cell 2": {"from_its_crystal_eV": 1.86, "charge_correction_in_that_eV": 0.7, "film's_bonds_changed": {"broken": {"Y–O": 29, "Si–O": 1}, "made": {"Y–O": 23, "Si–O": 2}}, "neighbours_Å": "O 1.78, O 1.89, O 1.91, O 1.91, O 2.32", "guest's_Bader_charge_e": 1.49, "cell's_moment_μB": 1.0, "guest's_Hirshfeld_moment_μB": 0.92, "highest_filled_level": {"over_the_film's_valence_edge_eV": -0.75, "share_on_the_guest": 0.22}, "lowest_empty_level": {"over_the_film's_valence_edge_eV": 0.57, "share_on_the_guest": 0.48}, "atoms_within_3.6_Å_of_the_guest_xyz": "O 0.06 1.71 -0.50; O -1.55 0.41 1.01; O 0.68 -1.09 1.41; O 1.47 -0.36 -1.18; O -1.41 -1.28 -1.33; O 0.31 1.85 2.14; Si 0.34 2.76 0.73; Si -1.32 0.95 2.56; Si 2.98 0.28 -0.80; O 3.02 0.36 0.80; Si 0.82 -0.91 3.05; Y -3.21 0.84 -0.62; O -2.03 1.41 -2.40; Y 2.78 -1.89 1.03"}}}}, "doubts": ["Some of these results are doubtful; see the notes after them."], "notes_on_the_results": {"doubts": ["At charge 0 in cell 2, a site that was lower only by the film's own settling was passed over.", "At charge 0 in cell 2, the film ends 0.05 eV lower in r²SCAN once the guest is taken out again, and that gain isn't counted.", "At charge +1 in cell 2, a site that was lower only by the film's own settling was passed over."]}, "run_times": ["the guest's starting places, by geometry alone, 2 runs: 19 to 21 s each on 4 vCPUs (Intel Xeon).", "relaxations with a learned potential, and not DFT, 20 runs (111 atoms): 6 to 34 s each on one shared H100.", "relaxations at each charge, in r²SCAN at the searches' cutoff, in our DFT code, 2 runs (111 atoms): 222 to 228 s each on one H100.", "relaxations at each charge, in r²SCAN at the searches' cutoff, in our DFT code, 12 runs (111 atoms): 559 to 1,915 s each on 4 vCPUs (AMD EPYC 9755).", "relaxations of the film with the guest taken out, in r²SCAN at the searches' cutoff, in our DFT code, 11 runs (110 atoms): 129 to 735 s each on 4 vCPUs (AMD EPYC 9755).", "single points in r²SCAN, with the search for lower states, in our DFT code, 10 runs (110 atoms): 74 to 424 s each on 8 vCPUs (AMD EPYC 9755).", "single points in r²SCAN, then r²SCAN+rVV10, then PBEsol, with the search for lower states, in our DFT code, 12 runs (110 to 111 atoms): 135 to 570 s each on 8 vCPUs (AMD EPYC 9755, Intel Xeon, Intel Xeon 6975P-C).", "single points in HSE06, then DD-PBE0, with the search for lower states, in our DFT code, 2 runs (110 atoms): 15 to 20 s each on one H200.", "single points in HSE06, then DD-PBE0, with the search for lower states, in our DFT code, 10 runs (111 atoms): 28 to 49 s each on one H100.", "the free atom in r²SCAN, in our DFT code (1 atoms): 366 s on 8 vCPUs (AMD EPYC).", "the free atom in r²SCAN+rVV10, in our DFT code (1 atoms): 402 s on 8 vCPUs (AMD EPYC).", "the free atom in PBEsol, in our DFT code (1 atoms): 344 s on 8 vCPUs (AMD EPYC).", "the free atom in HSE06, in our DFT code (1 atoms): 171 s on 8 vCPUs (AMD EPYC).", "the free atom in DD-PBE0, in our DFT code (1 atoms): 184 s on 8 vCPUs (Intel Xeon).", "the guest's own crystal, relaxed in r²SCAN, in our DFT code (1 atoms): 9 s on 8 vCPUs (AMD EPYC).", "the guest's own crystal, relaxed in r²SCAN+rVV10, in our DFT code (1 atoms): 8 s on 8 vCPUs (AMD EPYC).", "the guest's own crystal, relaxed in PBEsol, in our DFT code (1 atoms): 8 s on 8 vCPUs (AMD EPYC)."]}